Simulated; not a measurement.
{"formula": "SnP2Se3S3", "space_group": "R3", "property": "Seebeck coefficient against doping and temperature", "of": {"carriers": "electrons"}, "method": {"name": "Boltzmann equation at a constant relaxation time, on r²SCAN's bands with spin–orbit coupling and without rVV10", "program": "The DFT code and BoltzTraP2 26.3.1", "known_error": "In our only tests with gaps over 1 eV in r²SCAN, on three oxides and TiCoSb, whose gaps reach 2.2 eV, it fell short of all 14 measured coefficients, typically by a third."}, "notes": ["BoltzTraP2 interpolated the bands from 243 k-points that symmetry leaves distinct, and misses further points near the edges by about 1 meV.", "Each mass is that of one parabolic band with as many electrons and the same conductivity or Seebeck coefficient. Those are of the electrons alone, and count the undoped crystal's own among them.", "The values without an axis are for grains of all orientations side by side.", "While one sign of carrier conducts, the coefficient depends on how the relaxation time changes with energy, and not on its length. The second set of values has scattering in proportion to the density of states, which in doped crystals missed measurements by more, nearly always falling short, and sometimes had the wrong sign.", "Doping only moves the Fermi level in the static crystal's bands, which is crude at 10²¹ per cm³. Phonon drag and polarons are left out, and whether the crystal can be so doped or so heated isn't calculated."], "caution": "Some of these results are doubtful; see the notes after them.", "structure": {"cell": {"a": 6.201, "c": 19.851}, "sites": [["Sn", "3a", 0, 0, 0], ["P", "3a", 0, 0, 0.2784], ["P", "3a", 0, 0, 0.3908], ["Se", "9b", 0.002, 0.3275, 0.7542], ["S", "9b", 0.0284, 0.6873, 0.917]], "relaxed_in": "r²SCAN+rVV10", "starting_structure": "a calculated one, made by putting other elements into a structure from the Materials Project or the Crystallography Open Database and relaxing it with the learned potential PET-OMat"}, "values": {"net_doping_per_cm3": [1e+18, 1e+19, 1e+20, 1e+21], "seebeck_coefficient_microvolt_per_K": {"300 K": [-375, -191, -106, -62], "600 K": [-550, -359, -209, -98], "900 K": [-531, -459, -277, -118]}, "seebeck_coefficient_with_scattering_by_density_of_states_microvolt_per_K": {"300 K": [-314, -131, 12, 3], "600 K": [-429, -235, -62, 36], "900 K": [-497, -322, -134, 15]}, "seebeck_coefficient_by_axis_microvolt_per_K": {"a": {"300 K": [-375, -191, -109, -62], "600 K": [-553, -362, -213, -98], "900 K": [-522, -461, -279, -118]}, "c": {"300 K": [-375, -190, -83, -58], "600 K": [-529, -337, -184, -98], "900 K": [-612, -444, -262, -121]}}, "conductivity_over_relaxation_time_1e18_per_ohm_m_s": {"300 K": [0.075, 0.72, 4.9, 25], "600 K": [0.046, 0.44, 3.5, 21], "900 K": [0.033, 0.27, 2.4, 16]}, "conductivity_over_relaxation_time_by_axis_1e18_per_ohm_m_s": {"a": {"300 K": [0.097, 0.94, 6.4, 34], "600 K": [0.06, 0.58, 4.7, 28], "900 K": [0.045, 0.36, 3.3, 22]}, "c": {"300 K": [0.03, 0.29, 1.9, 6.3], "600 K": [0.017, 0.16, 1.2, 5.7], "900 K": [0.01, 0.089, 0.79, 4.8]}}, "undoped_seebeck_coefficient_microvolt_per_K": {"600 K": -251, "900 K": -118}, "undoped_seebeck_coefficient_with_scattering_by_density_of_states_microvolt_per_K": {"600 K": -811, "900 K": -509}, "undoped_seebeck_coefficient_by_axis_microvolt_per_K": {"a": {"600 K": -194, "900 K": -82}, "c": {"600 K": -874, "900 K": -585}}, "undoped_conductivity_over_relaxation_time_1e18_per_ohm_m_s": {"600 K": 0.00037, "900 K": 0.018}, "undoped_conductivity_over_relaxation_time_by_axis_1e18_per_ohm_m_s": {"a": {"600 K": 0.00051, "900 K": 0.025}, "c": {"600 K": 9.2e-05, "900 K": 0.0039}}, "undoped_carriers_of_each_sign_per_cm3": {"600 K": 5200000000000000.0, "900 K": 3.9e+17}, "fermi_level_above_the_conduction_band_bottom_eV": {"300 K": [-0.05, 0.02, 0.14, 0.27], "600 K": [-0.18, -0.06, 0.08, 0.24], "900 K": [-0.36, -0.19, -0.01, 0.21]}, "conductivity_mass_in_electron_masses": {"300 K": [0.38, 0.39, 0.57, 1.1], "600 K": [0.62, 0.64, 0.8, 1.4], "900 K": [1.0, 1.1, 1.2, 1.7]}, "seebeck_mass_in_electron_masses": {"300 K": [0.4, 0.41, 0.83, 2.1], "600 K": [0.77, 0.81, 1.1, 1.7], "900 K": [1.2, 1.2, 1.3, 1.5]}, "highest_power_factor_over_relaxation_time_1e10_W_per_m_K2_s": {"300 K": 12, "600 K": 23, "900 K": 27}, "doping_at_that_power_factor_per_cm3": {"300 K": 5e+20, "600 K": 5e+20, "900 K": 5e+20}, "seebeck_coefficient_at_that_power_factor_microvolt_per_K": {"300 K": -90, "600 K": -136, "900 K": -169}, "with_a_coefficient_of_at_least_100_microvolt_per_K": {"highest_power_factor_over_relaxation_time_1e10_W_per_m_K2_s": {"300 K": 12}, "doping_at_that_power_factor_per_cm3": {"300 K": 3e+20}, "seebeck_coefficient_at_that_power_factor_microvolt_per_K": {"300 K": -100}}, "gap_of_these_bands_eV": 1.04}, "ground_state": {"method": "r²SCAN+rVV10", "program": "dft", "energy_above_hull_meV_per_atom": 8, "magnetic_order": "none"}, "notes_on_the_results": {"notes": ["The undoped crystal's own electrons and holes change the coefficient by 10 μV/K or more up to 10¹⁸ per cm³ at 900 K, and the second set's often at heavier doping and lower temperature too. Those values hang on the gap, and on giving electrons and holes the same relaxation time. r²SCAN usually makes a gap too narrow. HSE06 gives these bands a gap of 1.51 eV.", "The bands have a gap of 1.04 eV, against a gap of 1.04 eV without spin–orbit coupling.", "Within 0.3 eV of their bottom, the conduction bands have minima at Γ (one valley), at a point near k = (0.65, −0.35, 0.13) (2 valleys, in one spin–orbit branch, 0.18 eV higher) and at a point near k = (0.65, −0.35, 0.12) (2 valleys, in one spin–orbit branch, 0.21 eV higher). Here k is in the reciprocal axes of the conventional cell. Valleys with a barrier of under 15 meV between them count as one. Where the coupling parts the spins, a valley that is named for a point may lie beside it.", "The undoped values hang on the gap, and the coefficient above all on the assumption that electrons and holes have the same relaxation time. At 600 K they hold only for a perfect crystal, since a real one's defects can outnumber so few carriers. At 600 K the coefficient can be tens of μV/K off, since the sums count no state over 18 kT from the Fermi level. At 300 K the gap is too wide for the sums to give them.", "The highest power factor is sought among the dopings of 10¹⁷ to 10²¹ per cm³ that give the coefficient the carriers' own sign, and leave the Fermi level within 0.5 eV of the gap. At 300 K its coefficient is under 100 μV/K in size, so the carriers' own conduction of heat would leave a poor thermoelectric.", "The remaining notes are on the crystal's structure and ground state.", "At its size, the gap in r²SCAN+rVV10 is typically 20 to 40% too narrow, by our tests, and can be under half the real one."]}, "run_times": {"this_property": ["r²SCAN single point, 2 runs (9 atoms): 9 s (50 k-points) and 16 s (196 k-points) on 4 vCPUs (AMD EPYC).", "r²SCAN single point with band energies, 3 runs (9 atoms, 50 k-points): from 10 s (bands at 15 k-points) to 20 s (bands at 64 k-points) on 4 vCPUs (AMD EPYC), summing to 42 s.", "r²SCAN+SOC single point with band energies, 3 runs (9 atoms, 50 k-points): from 15 s (bands at 35 k-points) to 35 s (bands at 128 k-points) on 16 vCPUs (AMD EPYC), summing to 79 s.", "BoltzTraP2, band interpolation and Boltzmann transport (9 atoms, 10 bands, 243 irreducible k-points): 7 s on 4 vCPUs (AMD EPYC).", "BoltzTraP2, band interpolation and search for valleys (9 atoms, 10 bands, 243 irreducible k-points): 4 s on 4 vCPUs (AMD EPYC).", "Together these used 26 vCPU-minutes."]}}